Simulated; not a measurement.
{"formula": "Cs2TiI2Cl4", "space_group": "I4/mmm", "property": "electric field gradients and quadrupole couplings", "method": {"name": "r²SCAN+rVV10", "program": "dft", "known_error": "In our tests on 74 crystals, 83 quadrupole couplings of various elements lay typically 10% from the measured ones, and within 25% four times in five, though small ones can be far off."}, "notes": ["The gradients are for atoms at rest. Vzz is the tensor's principal value of largest size. A coupling is the size of eQVzz/h, for the isotope's tabulated quadrupole moment Q (Stone, IAEA, INDC(NDS)-0833, 2021).", "Spin–orbit coupling is left out, which can move the gradients at and beside I. In our tests it moved some heavy elements' by next to nothing, and Bi's in Bi₂Se₃ by over half.", "The remaining notes are on the crystal's structure and ground state.", "The gap of a halide in r²SCAN+rVV10 is typically 25 to 35% too narrow, by our tests.", "With spin–orbit coupling a gap in r²SCAN+rVV10 is usually too narrow, so it needn't be nearer the real one than the gap without."], "values": {"sites": {"Cs": {"Vzz_1e21_V_per_m2": 3.02, "asymmetry": 0.0, "isotope": "133Cs", "quadrupole_coupling_size_MHz": 0.25, "highest_NQR_line_MHz": 0.054}, "Ti": {"Vzz_1e21_V_per_m2": 3.53, "asymmetry": 0.0, "isotope": "49Ti", "quadrupole_coupling_size_MHz": 21.1, "highest_NQR_line_MHz": 4.52}, "I": {"Vzz_1e21_V_per_m2": 31.6, "asymmetry": 0.0, "isotope": "127I", "quadrupole_coupling_size_MHz": 526, "highest_NQR_line_MHz": 158}, "Cl": {"Vzz_1e21_V_per_m2": 7.17, "asymmetry": 0.05, "Vzz_axis": "at right angles to c (towards a neighbouring Ti)", "isotope": "35Cl", "quadrupole_coupling_size_MHz": 14.2, "highest_NQR_line_MHz": 7.08}}}, "structure": {"cell": {"a": 7.766, "c": 9.948}, "sites": [["Cs", "4d", 0, 0.5, 0.25], ["Ti", "2a", 0, 0, 0], ["I", "4e", 0, 0, 0.2794], ["Cl", "8h", 0.2132, 0.2132, 0]], "relaxed_in": "r²SCAN+rVV10", "starting_structure": "a calculated one, made by putting other elements into a structure from the Materials Project or the Crystallography Open Database and relaxing it with the learned potential PET-OMat"}, "ground_state": {"method": "r²SCAN+rVV10", "program": "dft", "energy_above_hull_meV_per_atom": 12, "magnetic_order": "none"}, "notes_on_the_results": {"notes": ["Among the atoms of Cl, Vzz lies along 2 different directions.", "By Löwdin's projections, Cl's p orbital along the axis of Vzz holds 1.73 electrons, and the two across it 1.83 each on average. These counts move charge from anions to cations, so they compare only between sites with like neighbours, and to about 0.03 electron. In our tests an imbalance of under 0.2 electron followed the gradient poorly.", "The remaining notes are on the crystal's structure and ground state.", "The crystal's relaxation began in space group Fmmm with 9 atoms in the primitive cell, and ended within 0.03 Å of the higher symmetry of space group I4/mmm."]}, "run_times": {"this_property": ["r²SCAN+rVV10 single point with electric field gradients (9 atoms, 5×5×5 k-mesh): 32 s on 4 vCPUs (Intel Xeon).", "r²SCAN+rVV10 single point (9 atoms, 5×5×5 k-mesh): 40 s on 4 vCPUs (Intel Xeon).", "Together these used 4.8 vCPU-minutes."]}}